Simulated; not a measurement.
{"formula": "Mg2ZnF6", "space_group": "Pnnm", "property": "Bader charges", "method": {"name": "r²SCAN, with Bader's analysis of the density", "program": "our DFT code", "known_error": "In our tests on over 100 crystals, our DFT code's and VASP's mean charges of an element differed by 0.01 e in the median, and by about 0.3 e at most, in perchlorates, where our DFT code's match a calculation with all the electrons."}, "notes": ["A Bader charge is not an oxidation state: in a salt it's usually smaller, and in an alloy it also counts how the atoms share the space.", "Our own script averages the atoms' charges, and gives any maximum of the density on a bond between two like atoms of a non-metal or metalloid to those atoms.", "The remaining notes are on the crystal's structure and ground state.", "The gap of a halide in r²SCAN is typically 25 to 35% too narrow, by our tests."], "structure": {"cell": {"a": 4.604, "b": 5.205, "c": 8.642}, "sites": [["Mg", "4e", 0, 0, 0.1838], ["Zn", "2c", 0, 0.5, 0], ["F", "4g", 0.2016, 0.1639, 0], ["F", "8h", 0.2352, 0.6731, 0.1721]], "relaxed_in": "r²SCAN", "starting_structure": "a calculated one from the Alexandria database"}, "values": {"mean_charges_e": {"Mg": 1.8, "Zn": 1.51, "F": -0.85}, "mean_basin_volumes_Å3": {"Mg": 4.6, "Zn": 8.6, "F": 14.3}}, "ground_state": {"method": "r²SCAN", "program": "our DFT code", "energy_above_hull_meV_per_atom": 45, "magnetic_order": "none"}, "run_times": {"this_property": ["Our DFT code, r²SCAN single point with Bader charges (18 atoms, 180 k-points): 18 s on 4 vCPUs (AMD EPYC)."]}}